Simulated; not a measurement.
{"formula": "Sr2PtAmO6", "space_group": "P2_1/c", "property": "magnetic ordering temperature, exchange couplings and magnons", "method": {"name": "r²SCAN fit to collinear orders' energies, with a classical Monte Carlo", "program": "The DFT code and UppASD 6.0.2", "known_error": "Our tests had too few crystals with such spins to give its error."}, "notes": ["The couplings are from the energies of collinear orders, with the relaxed crystal held. 17 runs were made, in cells of up to 40 atoms. The k-meshes have 32 to 72 points.", "The Curie–Weiss temperature is much rougher than an ordering temperature, and can have the wrong sign where couplings compete.", "With the same couplings, quantum spins S would have mean-field and Curie–Weiss temperatures (S + 1)/S times as large as these classical ones.", "The remaining notes are on the crystal's structure and ground state.", "Nearly all the compounds of Am from which the hull is built are copies of like elements' compounds, so a missing competing phase is likelier than usual.", "A partly filled 5f shell has several states in r²SCAN, and a calculation can end in one that is up to 0.1 eV per atom above the lowest, with another gap and another ranking of the magnetic orders. In our tests against measurement, r²SCAN bound trivalent americium too weakly, by about 0.8 eV for each Am atom, and tetravalent by 0.4. So it can make americium divalent where it really isn't.", "The ground state's moments on americium are the spins alone, without the orbital moments that spin–orbit coupling brings. In trivalent americium, the usual kind, the orbital moment cancels the spin, so americium may really have no moment.", "r²SCAN puts the filled 5f levels of americium too high and the empty ones too low, so the real gap may be much wider than r²SCAN's, as it was by 1.5 to 2 eV in our tests of three dioxides.", "r²SCAN can choose the wrong magnetic order, or give one to a crystal that really has none."], "structure": {"cell": {"a": 5.827, "b": 5.88, "c": 9.933, "beta": 124.95}, "sites": [["Sr", "4e", 0.2373, 0.038, 0.7476], ["Pt", "2a", 0, 0, 0], ["Am", "2d", 0.5, 0, 0.5], ["O", "4e", 0.1596, 0.2229, 0.4582], ["O", "4e", 0.2311, 0.7052, 0.459], ["O", "4e", 0.3208, 0.0215, 0.2394]], "relaxed_in": "r²SCAN", "starting_structure": "a guess, made by putting other elements into another crystal's structure, with its cell estimated from like compounds, by learned potentials and a fit to DFT's volumes"}, "values": {"curie_temperature_K": null}, "ground_state": {"method": "r²SCAN", "program": "dft", "energy_above_hull_meV_per_atom": 0, "magnetic_order": "ferromagnetic"}, "notes_on_the_results": {"notes": ["Because of the f moments of Am, none of the figures below is given as a value.", "They are fitted to E = −Σ J e·e over pairs of unit vectors, so a positive J favours parallel spins. There are 6 couplings, out to 8.3 Å, which take in those of longer bonds. The fit has no separate term for one bond within that reach, at 8.28 Å, so its coupling is either missing or taken in by others. The fit misses the energies by 0.03 meV per spin, where those energies span 21 meV per spin. The spins are Am 5.0 μB, by the orders' net moments. Spin–orbit coupling is left out, and the functional describes the f moments of Am badly, so what follows may be far from the truth.", "The chief couplings in meV, each with the first atom's number of such neighbours: Am–Am +0.42 (4 at 5.77 Å), +0.71 (4 at 5.84 Å), −0.15 (2 at 5.84 Å), −0.06 (2 at 5.88 Å), +4.63 (2 at 8.14 Å), +4.84 (2 at 8.28 Å).", "All of one atom's couplings add up to: Am +23.0 meV.", "In the model this order is stable against every small turn, so no spiral, canting or other order lies lower.", "In a classical Monte Carlo (UppASD) it orders at 66 K, against 89 K in mean field. The Curie–Weiss temperature is +89 K for these classical spins.", "Magnons, by UppASD's linear spin-wave theory without anisotropy: their band is 17 meV wide, and the stiffness D of ħω = Dq² is 90 meV Å², the geometric mean of three principal values that run from 71 to 140. That is an exchange stiffness A of 1.3 pJ/m."]}, "run_times": {"this_property": ["r²SCAN single point, 17 runs (spin-polarised): from 49 s (20 atoms, 72 k-points) to 3.5 min (40 atoms, 32 k-points) on 16 vCPUs, summing to 27 min.", "UppASD, classical Heisenberg Monte Carlo temperature scan with the model's ground state and spin waves (2 spins and 16 couplings per cell, supercells of some thousands of spins): 24 s on 16 vCPUs (AMD EPYC).", "Together these used 7.4 vCPU-hours."]}}